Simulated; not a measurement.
{"material": "amorphous Si₇₁Y₂₀La₉ oxynitride with 32% N", "nominal_atomic_percent": {"La": 3.46, "N": 19.69, "O": 41.84, "Si": 27.32, "Y": 7.69}, "how_its_cells_were_made": "The learned potential PET-MAD-S 1.6 cooled 6 melts of about 99 atoms (starting temperature 4000 to 4500 K) at 87 to 98 K/ps, with its pressure corrected to DFT's, to 45% of their starting temperature, and then to 300 K in a few ps. VASP, in r²SCAN+rVV10 without spin, then relaxed each glass's atoms and volume at 0 K. Springs kept the hot anions from pairing. So fast a quench leaves more disorder than a real glass has, and the composition may really crystallise or unmix.", "cell": "Number 6 of 6. One cell's values scatter about the glass's.", "atoms_in_the_cell": {"La": 4, "N": 19, "O": 40, "Si": 26, "Y": 7}, "structure": {"method": "A learned potential's quench, last relaxed in r²SCAN+rVV10 by our DFT code.", "cubic_cell_side_angstrom": 10.861, "positions_angstrom": {"La": [[1.73, 2.71, 10.77], [2.66, 6.58, 0.19], [1.44, 10.23, 8.52], [6.77, 2.33, 9.26]], "N": [[9.58, 6.66, 2.22], [4.3, 4.89, 2.06], [1.57, 7.66, 8.69], [3.22, 5.95, 4.34], [4.3, 9.82, 4.97], [3.73, 1.61, 6.24], [1.54, 5.12, 2.12], [3.7, 2.38, 1.11], [0.27, 6.92, 4.23], [4.35, 7.58, 1.6], [4.7, 1.39, 3.68], [7.87, 7.22, 9.77], [8.67, 0.94, 8.29], [7.67, 8.61, 6.32], [10.86, 0.98, 10.13], [2.91, 3.15, 3.81], [3.67, 4.45, 10.34], [10.19, 7.17, 6.81], [6.73, 6.07, 1.31]], "O": [[1.57, 5.87, 6.6], [5.97, 5.25, 9.02], [8.49, 1.95, 0.38], [8.96, 10.13, 0.27], [6.52, 8.81, 0.57], [4.62, 3.35, 8.08], [8.03, 3.68, 3.38], [8.6, 0.12, 5.59], [6.08, 0.15, 9.42], [10.38, 4.66, 5.51], [5.78, 6.32, 3.8], [7.85, 5.96, 7.35], [4.14, 9.51, 10.48], [4.03, 10.19, 7.75], [4.88, 10.18, 2.19], [10.34, 4.14, 0.3], [5.37, 6.16, 6.27], [8.29, 4.52, 9.52], [8.96, 8.77, 3.88], [2.1, 3.44, 7.42], [5.16, 3.92, 5.07], [3.61, 6.04, 8.33], [1.98, 10.21, 6.16], [5.83, 8.63, 8.6], [8.45, 6.43, 4.93], [9.31, 2.52, 6.13], [2.09, 0.9, 2.32], [0.39, 1.4, 4.29], [6.74, 10.11, 4.04], [10.1, 8.79, 8.94], [10.37, 0.52, 1.91], [10.38, 3.26, 8.68], [6.91, 2.13, 6.66], [6.14, 3.45, 0.42], [0.83, 9.72, 3.31], [0.37, 1.12, 7.49], [3.16, 7.86, 6.49], [10.48, 5.94, 9.21], [2.89, 1.45, 8.96], [1.01, 7.64, 1.52]], "Si": [[10.76, 7.39, 8.45], [3.37, 1.89, 2.65], [4.97, 9.91, 9.09], [0.2, 6.07, 5.77], [8.34, 1.35, 6.64], [7.99, 9.63, 4.99], [3.51, 10.75, 6.17], [4.93, 9.04, 1.05], [7.46, 5.83, 8.93], [3.26, 2.42, 7.72], [8.52, 7.16, 6.44], [2.88, 4.79, 3.13], [0.44, 6.35, 2.46], [2.47, 6.85, 7.51], [4.42, 4.77, 8.89], [0.71, 0.47, 3.09], [9.95, 4.48, 9.66], [10.21, 1.58, 8.66], [7.08, 7.3, 0.34], [4.77, 5.58, 4.91], [9.6, 0.79, 0.43], [5.2, 10.61, 3.74], [4.22, 2.57, 4.85], [5.3, 6.27, 2.22], [4.58, 3.76, 0.79], [9.41, 7.14, 3.82]], "Y": [[0.62, 2.75, 5.89], [10.17, 9.02, 1.78], [8.02, 9.57, 9.14], [7.92, 4.03, 5.35], [8.15, 4.06, 1.4], [2.31, 8.37, 4.51], [5.35, 8.23, 6.5]]}}, "density": {"method": "The volume that VASP's r²SCAN+rVV10 gave after the learned potential's quench.", "known_error": "It was 4% from the measured density (root mean square) in 45 oxide glasses and dense films.", "g_per_cm3": 3.65}, "thermal_conductivity": {"method": "Calculated by the harmonic theory of Allen and Feldman, in r²SCAN+rVV10 without spin, by our plane-wave PAW DFT code. That relaxed the cell's atoms again at its volume, to 0.003 eV/Å, and found its force constants by perturbation theory, at 500 eV and Γ. They were interpolated to 4×4×4 wavevectors, with the long-ranged forces of the Born charges. A mode's diffusivity sums its couplings to the others by the heat flux, and we gave that sum's delta function a Gaussian's standard deviation of 1.5 meV, which is four spacings of the lower half of the modes. The modes have Bose–Einstein statistics, and the structure is frozen at every temperature. Anharmonicity, the long free paths of sound waves, any electrons' heat and a film's interfaces are left out.", "known_error": "It usually reads low, and it failed its check on films. For about 55 bulk oxide glasses at room temperature, it gave a median 0.8 of the measured value, and 0.65 to 1.1 for eight in ten. About a quarter of those were measured as diffusivities, which we multiplied by our own heat capacities. For 19 oxide and nitride films the median was 0.8 too, but that range was 0.5 to 1.6, and it predicted the changes between one laboratory's films no better than assuming none. In–Zn and In–Ga–Zn oxides read 0.45 to 0.75, and no oxide of Hf or Zr could be checked. Other temperatures are nearly unchecked, and the cold values can be much lower still, as Si₃N₄'s was at 100 K.", "at_300_k_w_per_m_k": 0.799, "along_x_y_and_z_at_300_k_w_per_m_k": [0.716, 0.867, 0.812], "by_temperature_w_per_m_k": {"100 K": 0.388, "150 K": 0.545, "200 K": 0.657, "250 K": 0.738, "300 K": 0.799, "400 K": 0.881, "500 K": 0.932, "600 K": 0.965}}, "dielectric_response": {"method": "Perturbation theory in r²SCAN+rVV10 by our DFT code, on a shifted 2×2×2 mesh, with the ions' part from the harmonic modes at Γ. One soft mode can dominate that part in a cell.", "known_error": "These weren't themselves checked against measurements. In 356 oxide cells both constants were a median 2% above those of a method in VASP, whose static constant erred by about 25% against measured oxides. That one was 1.6 to 1.8 times too high for five of nine films with much La or Zr, and only 0.4 to 0.6 of the four highest measured constants, those of Nb₂O₅, SrTa₂O₆, LaLuO₃ and a bismuth borate.", "electronic_dielectric_constant": 3.33, "static_dielectric_constant": 10.3, "mean_born_charges_e": {"La": 3.86, "N": -2.28, "O": -2.0, "Si": 3.14, "Y": 3.74}}, "run_times": ["r²SCAN+rVV10 relaxation, perturbation theory with a field and Allen–Feldman sums in our DFT code (96 atoms): 453 s on 16 vCPUs (AMD EPYC)."]}